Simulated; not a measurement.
{"formula": "BaAgPuO5", "space_group": "C2/c", "property": "magnetic ordering temperature, exchange couplings and magnons", "method": {"name": "r²SCAN+U (U = 1 eV on Pu) fit to collinear orders' energies, with a classical Monte Carlo", "program": "The DFT code and UppASD 6.0.2", "known_error": "Our tests had too few crystals with such spins to give its error."}, "notes": ["These values belong to the calculated collinear order, which may well not be the real one, and another order would have others.", "The couplings are from the energies of collinear orders, with the relaxed crystal held. 19 runs were made, in cells of up to 32 atoms. The k-meshes have 18 to 36 points.", "The Curie–Weiss temperature is much rougher than an ordering temperature, and can have the wrong sign where couplings compete.", "With the same couplings, quantum spins S would have mean-field and Curie–Weiss temperatures (S + 1)/S times as large as these classical ones.", "With a U the couplings and magnons may still be too strong. Classical spins order too low, which can hide that in the temperature.", "The remaining notes are on the crystal's structure and ground state.", "With spin–orbit coupling a gap in r²SCAN+U is usually too narrow, so it needn't be nearer the real one than the gap without.", "r²SCAN+U can choose the wrong magnetic order, or give one to a crystal that really has none."], "caution": "The crystal's structure or ground state is in some doubt; see the notes after the results.", "structure": {"cell": {"a": 7.792, "b": 9.877, "c": 8.118, "beta": 115.83}, "sites": [["Ag", "4e", 0, 0.0132, 0.25], ["Ba", "4e", 0, 0.4289, 0.25], ["Pu", "4c", 0.25, 0.25, 0], ["O", "4e", 0, 0.7061, 0.25], ["O", "8f", 0.0964, 0.199, 0.1134], ["O", "8f", 0.2193, 0.4453, 0.0615]], "relaxed_in": "r²SCAN+U (U = 1 eV on Pu)", "starting_structure": "a calculated one from the Alexandria database"}, "values": {"neel_temperature_K": null}, "ground_state": {"method": "r²SCAN+U", "program": "dft", "energy_above_hull_meV_per_atom": 98, "magnetic_order": "antiferromagnetic"}, "notes_on_the_results": {"notes": ["Because of the f moments of Pu, none of the figures below is given as a value.", "They are fitted to E = −Σ J e·e over pairs of unit vectors, so a positive J favours parallel spins. There are 8 couplings, out to 8.5 Å, which take in those of longer bonds. Of the couplings, 3 are too small to tell from none, and taken as none. The fit misses the energies by 0.01 meV per spin, where those energies span 5.1 meV per spin. The spins are Pu 1.0 μB, by the orders' net moments. Spin–orbit coupling is left out, and the functional describes the f moments of Pu badly, so what follows may be far from the truth.", "The chief couplings in meV, each with the first atom's number of such neighbours and how their spins lie: Pu–Pu −2.03 (2 at 4.23 Å, opposed), −0.28 (2 at 6.29 Å, parallel), −0.18 (4 at 6.39 Å, opposed), −0.17 (2 at 6.74 Å, opposed), −0.03 (2 at 8.45 Å, parallel).", "All of one atom's couplings add up to: Pu +4.48 meV. In such a sum each counts as positive where it favours this order. In the model, parallel spins lie 5.1 meV per spin above this order, with the structure held.", "In the model this order is stable against every small turn, so no spiral, canting or other order lies lower.", "In a classical Monte Carlo (UppASD) it orders at 6.8 K, against 17 K in mean field. The Curie–Weiss temperature is −22 K for these classical spins.", "Magnons, by UppASD's linear spin-wave theory without anisotropy: their band is 9.9 meV wide, and long waves travel at 5.8 km/s in the fastest direction and 1.3 in the slowest.", "The remaining notes are on the crystal's structure and ground state.", "The ground state's moments on plutonium are the spins alone, without the orbital moments that spin–orbit coupling brings. The real moments on plutonium, and their order, may be quite different, or they may vanish."]}, "run_times": {"this_property": ["r²SCAN+U single point, 18 runs (spin-polarised): from 19 s to 2.1 min (both of those: 32 atoms, 24 k-points) on 16 vCPUs, summing to 15 min.", "r²SCAN+U single point (16 atoms, 36 k-points, spin-polarised): 65 s on 4 vCPUs (Intel Xeon).", "UppASD, classical Heisenberg Monte Carlo temperature scan with the model's ground state and spin waves (2 spins and 12 couplings per cell, supercells of some thousands of spins): 15 s on 16 vCPUs (Intel Xeon).", "Together these used 4.2 vCPU-hours."]}}